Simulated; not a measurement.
{"formula": "CdBeS2", "space_group": "Pna2_1", "property": "infrared spectrum", "method": {"name": "r²SCAN, from the harmonic vibrations at Γ and the Born charges", "program": "dft", "known_error": "In our tests of r²SCAN on 200 measured infrared and Raman lines of 41 crystals, half of the frequencies were within 1.6% and nine in ten within 7%, soft ones worst, but no intensity was compared with a measurement."}, "notes": ["By symmetry, the optical modes are 12A2, seen in Raman spectra alone; and 11A1 + 11B1 + 11B2, seen in both Raman and infrared spectra.", "Only a few kinds of bond are examined in naming a mode's motion, so it may also stretch others.", "The lines are at their harmonic, transverse frequencies. Stability away from Γ wasn't calculated. Intensities are areas, averaged over directions and for a mole of the formula as it's written. A relative one has the largest as 100, and is null where symmetry forbids the line. Brackets give the direction of the field that is absorbed. Only the main shares of the kinetic energy are given.", "The remaining notes are on the crystal's structure and ground state.", "The gap in r²SCAN is typically 20 to 30% too narrow, by our tests."], "caution": "Some of these results are doubtful; see the notes after them.", "structure": {"cell": {"a": 6.443, "b": 7.657, "c": 6.196}, "sites": [["Cd", "4a", 0.0892, 0.1223, 0], ["Be", "4a", 0.0707, 0.6257, 0.0008], ["S", "4a", 0.0502, 0.596, 0.6592], ["S", "4a", 0.1111, 0.1543, 0.5927]], "relaxed_in": "r²SCAN", "starting_structure": "a calculated one from the Alexandria database"}, "values": {"infrared_active_lines": 33, "strongest_line_cm-1": 509, "its_intensity_km_per_mol": 393, "total_intensity_km_per_mol": 1882, "highest_polar_longitudinal_frequency_cm-1": 589, "lines": [{"frequency_cm-1": 60, "symmetry": "A1 (∥ c)", "relative_intensity": 0, "raman_active": true, "kinetic_energy": "Cd 86%"}, {"frequency_cm-1": 63, "symmetry": "A2", "relative_intensity": null, "raman_active": true, "kinetic_energy": "Cd 82%, S 17%"}, {"frequency_cm-1": 64, "symmetry": "B1 (∥ a)", "relative_intensity": 0, "raman_active": true, "kinetic_energy": "Cd 79%, S 19%"}, {"frequency_cm-1": 75, "symmetry": "A1 (∥ c)", "relative_intensity": 0, "raman_active": true, "kinetic_energy": "Cd 84%"}, {"frequency_cm-1": 76, "symmetry": "A2", "relative_intensity": null, "raman_active": true, "kinetic_energy": "Cd 88%"}, {"frequency_cm-1": 86, "symmetry": "B2 (∥ b)", "relative_intensity": 0, "raman_active": true, "kinetic_energy": "Cd 87%"}, {"frequency_cm-1": 89, "symmetry": "B1 (∥ a)", "relative_intensity": 0, "raman_active": true, "kinetic_energy": "Cd 86%"}, {"frequency_cm-1": 92, "symmetry": "B2 (∥ b)", "relative_intensity": 0, "raman_active": true, "kinetic_energy": "Cd 92%"}, {"frequency_cm-1": 94, "symmetry": "A2", "relative_intensity": null, "raman_active": true, "kinetic_energy": "Cd 89%"}, {"frequency_cm-1": 148, "symmetry": "B1 (∥ a)", "relative_intensity": 12, "raman_active": true, "kinetic_energy": "S 52%, Cd 34%"}, {"frequency_cm-1": 156, "symmetry": "A1 (∥ c)", "relative_intensity": 16, "raman_active": true, "kinetic_energy": "S 56%, Cd 31%"}, {"frequency_cm-1": 171, "symmetry": "B2 (∥ b)", "relative_intensity": 18, "raman_active": true, "kinetic_energy": "S 54%, Cd 35%"}, {"frequency_cm-1": 183, "symmetry": "A1 (∥ c)", "relative_intensity": 2, "raman_active": true, "kinetic_energy": "S 74%, Be 16%"}, {"frequency_cm-1": 196, "symmetry": "A2", "relative_intensity": null, "raman_active": true, "kinetic_energy": "S 78%, Be 19%"}, {"frequency_cm-1": 219, "symmetry": "A2", "relative_intensity": null, "raman_active": true, "kinetic_energy": "S 76%, Cd 15%"}, {"frequency_cm-1": 224, "symmetry": "B1 (∥ a)", "relative_intensity": 0, "raman_active": true, "kinetic_energy": "S 75%"}, {"frequency_cm-1": 253, "symmetry": "A2", "relative_intensity": null, "raman_active": true, "kinetic_energy": "S 92%"}, {"frequency_cm-1": 256, "symmetry": "B2 (∥ b)", "relative_intensity": 5, "raman_active": true, "kinetic_energy": "S 87%"}, {"frequency_cm-1": 261, "symmetry": "B1 (∥ a)", "relative_intensity": 0, "raman_active": true, "kinetic_energy": "S 87%"}, {"frequency_cm-1": 261, "symmetry": "A1 (∥ c)", "relative_intensity": 0, "raman_active": true, "kinetic_energy": "S 88%"}, {"frequency_cm-1": 274, "symmetry": "B1 (∥ a)", "relative_intensity": 4, "raman_active": true, "kinetic_energy": "S 85%"}, {"frequency_cm-1": 274, "symmetry": "A1 (∥ c)", "relative_intensity": 0, "raman_active": true, "kinetic_energy": "S 85%"}, {"frequency_cm-1": 281, "symmetry": "B2 (∥ b)", "relative_intensity": 3, "raman_active": true, "kinetic_energy": "S 95%"}, {"frequency_cm-1": 292, "symmetry": "A2", "relative_intensity": null, "raman_active": true, "kinetic_energy": "S 91%"}, {"frequency_cm-1": 297, "symmetry": "A1 (∥ c)", "relative_intensity": 3, "raman_active": true, "kinetic_energy": "S 97%"}, {"frequency_cm-1": 302, "symmetry": "A1 (∥ c)", "relative_intensity": 11, "raman_active": true, "kinetic_energy": "S 91%"}, {"frequency_cm-1": 302, "symmetry": "B1 (∥ a)", "relative_intensity": 14, "raman_active": true, "kinetic_energy": "S 92%"}, {"frequency_cm-1": 305, "symmetry": "A2", "relative_intensity": null, "raman_active": true, "kinetic_energy": "S 93%"}, {"frequency_cm-1": 307, "symmetry": "B2 (∥ b)", "relative_intensity": 3, "raman_active": true, "kinetic_energy": "S 88%"}, {"frequency_cm-1": 313, "symmetry": "B2 (∥ b)", "relative_intensity": 0, "raman_active": true, "kinetic_energy": "S 92%"}, {"frequency_cm-1": 317, "symmetry": "A2", "relative_intensity": null, "raman_active": true, "kinetic_energy": "S 92%"}, {"frequency_cm-1": 337, "symmetry": "B2 (∥ b)", "relative_intensity": 0, "raman_active": true, "kinetic_energy": "S 99%"}, {"frequency_cm-1": 340, "symmetry": "B1 (∥ a)", "relative_intensity": 2, "raman_active": true, "kinetic_energy": "S 97%"}, {"frequency_cm-1": 464, "symmetry": "B2 (∥ b)", "relative_intensity": 6, "raman_active": true, "kinetic_energy": "Be 85%", "motion": "stretches Be–S"}, {"frequency_cm-1": 473, "symmetry": "B1 (∥ a)", "relative_intensity": 84, "raman_active": true, "kinetic_energy": "Be 78%, S 22%", "motion": "stretches Be–S"}, {"frequency_cm-1": 481, "symmetry": "A1 (∥ c)", "relative_intensity": 2, "raman_active": true, "kinetic_energy": "Be 83%, S 17%", "motion": "stretches Be–S"}, {"frequency_cm-1": 493, "symmetry": "A1 (∥ c)", "relative_intensity": 33, "raman_active": true, "kinetic_energy": "Be 81%, S 19%", "motion": "stretches Be–S"}, {"frequency_cm-1": 496, "symmetry": "A2", "relative_intensity": null, "raman_active": true, "kinetic_energy": "Be 89%", "motion": "stretches Be–S"}, {"frequency_cm-1": 500, "symmetry": "B2 (∥ b)", "relative_intensity": 28, "raman_active": true, "kinetic_energy": "Be 92%", "motion": "stretches Be–S"}, {"frequency_cm-1": 501, "symmetry": "A2", "relative_intensity": null, "raman_active": true, "kinetic_energy": "Be 80%, S 20%", "motion": "stretches Be–S"}, {"frequency_cm-1": 509, "symmetry": "A1 (∥ c)", "relative_intensity": 100, "raman_active": true, "kinetic_energy": "Be 88%", "motion": "stretches Be–S"}, {"frequency_cm-1": 509, "symmetry": "B1 (∥ a)", "relative_intensity": 22, "raman_active": true, "kinetic_energy": "Be 90%", "motion": "stretches Be–S"}, {"frequency_cm-1": 537, "symmetry": "A2", "relative_intensity": null, "raman_active": true, "kinetic_energy": "Be 91%", "motion": "stretches Be–S"}, {"frequency_cm-1": 540, "symmetry": "B2 (∥ b)", "relative_intensity": 91, "raman_active": true, "kinetic_energy": "Be 90%", "motion": "stretches Be–S"}, {"frequency_cm-1": 556, "symmetry": "B1 (∥ a)", "relative_intensity": 20, "raman_active": true, "kinetic_energy": "Be 88%", "motion": "stretches Be–S"}]}, "ground_state": {"method": "r²SCAN", "program": "dft", "energy_above_hull_meV_per_atom": 31, "magnetic_order": "none"}, "notes_on_the_results": {"notes": ["The second strongest line, at 540 cm⁻¹, is 91% as strong as the strongest, so a small error could make them change places.", "The Born charges, as means over directions and each element's atoms, are 2.14 for Cd, 1.79 for Be and −1.97 for S."]}, "run_times": {"this_property": ["r²SCAN DFPT Γ-point phonons, permittivity and Born charges with their ground state (16 atoms, 36 k-points, further k-points of its own for the field's response): 2.8 min on 4 vCPUs (Intel Xeon 6975P-C)."]}}